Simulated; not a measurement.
{"formula": "NaMgInCl6", "space_group": "P-31c", "property": "relaxed structure and formation energy", "method": {"name": "r²SCAN+rVV10", "program": "dft"}, "notes": ["A learned potential took the relaxation's first steps, and DFT finished it. No distortion of lower symmetry was looked for, except any that an order of spins or orbitals brings, so the crystal may be unstable against one.", "The hull is built from a list of measured and predicted phases of these elements, in the same method. Most of those were relaxed by a learned potential and then loosely by DFT, which in a few left the potential's cell as it was.", "The formation energy is relative to bcc Na, hcp Mg, fcc In and Cl₂ molecules.", "Our list of phases has no other structure of this formula, so none was compared.", "The gap of a halide in r²SCAN+rVV10 is typically 25 to 35% too narrow, by our tests."], "structure": {"cell": {"a": 6.422, "c": 12.085}, "sites": [["Na", "2b", 0, 0, 0], ["Mg", "2c", "1/3", "2/3", 0.25], ["In", "2d", "2/3", "1/3", 0.25], ["Cl", "12i", 0.0032, 0.3585, 0.1322]], "relaxed_in": "r²SCAN+rVV10", "before_relaxation": {"source": "a calculated one from the Alexandria database", "space_group": "P-31c", "cell": {"a": 6.539, "c": 12.537}, "sites": [["Na", "2b", 0, 0, 0], ["Mg", "2c", "1/3", "2/3", 0.25], ["In", "2d", "2/3", "1/3", 0.25], ["Cl", "12i", 0.0035, 0.3624, 0.1354]]}}, "values": {"formation_energy_eV_per_atom": -1.881, "energy_above_hull_meV_per_atom": 0, "cohesive_energy_eV_per_atom": 3.38, "band_gap_eV": 4.37, "gap_is_direct": false, "least_direct_gap_eV": 4.4, "density_g_per_cm3": 2.88, "volume_Å3_per_atom": 23.98, "magnetic_order": "none", "dimensions_of_bonding": 3, "is_polar": false, "nearest_neighbours_Å": {"Mg–Cl": 2.5, "In–Cl": 2.52, "Na–Cl": 2.79}, "neighbours": {"Na": "6 Cl at 2.79 Å [NaCl₆ octahedron]", "Mg": "6 Cl at 2.50 Å [MgCl₆ octahedron, angles 85 to 93°]", "In": "6 Cl at 2.52 Å [InCl₆ octahedron, angles 84 to 93°]", "Cl": "1 Mg at 2.50 Å, 1 In at 2.52 Å and 1 Na at 2.79 Å"}, "shortest_distances_of_other_pairs_Å": {"Mg–In": 3.71}, "lowest_mixture_of_other_formulas": [{"formula": "Na3InCl6", "space_group": "P-31c", "share_of_atoms": 0.37, "formation_energy_eV_per_atom": -1.877, "structure_is_from": "the Materials Project"}, {"formula": "MgCl2", "space_group": "R-3m", "share_of_atoms": 0.333, "formation_energy_eV_per_atom": -2.229, "structure_is_from": "the Materials Project"}, {"formula": "InCl3", "space_group": "C2/m", "share_of_atoms": 0.296, "formation_energy_eV_per_atom": -1.461, "structure_is_by_analogy": true}], "energy_above_that_mixture_meV_per_atom": -10}, "notes_on_the_results": {"notes": ["Through its 6 Cl, Na shares corners with 6 Mg and 6 In. Through its 6 Cl, Mg shares edges with 3 In, and corners with 6 Na. Through its 6 Cl, In shares edges with 3 Mg, and corners with 6 Na.", "The relaxed crystal is itself among the listed phases, one from Alexandria.", "No moments survive from a start with parallel spins.", "The band gap is indirect, from M to Γ. The least direct gap lies at Γ."], "on_the_method": {"known_error": "On compounds with a large volume per atom in our tests, it missed measured formation enthalpies by 0.06 eV per atom and volumes by 1.7% on average. Its competing phases and elements may have used any of our builds. Put on one zero, their energies agreed within 0.13 meV per atom in nine of ten, but about one magnetic run in fifty ended in another state."}}, "run_times": {"relaxation_and_ground_state": ["The learned potential PET-MAD, first guess at the structure, which DFT may not use (18 atoms): 17 s on 4 vCPUs (AMD EPYC).", "r²SCAN+rVV10 single point (18 atoms, 32 k-points, spin-polarised): 9 s on 4 vCPUs (AMD EPYC).", "r²SCAN+rVV10 single point (18 atoms, 108 k-points): 4 s on 16 vCPUs (AMD EPYC).", "r²SCAN+rVV10 relaxation (18 atoms, 32 k-points, 6 steps): 9 s on 16 vCPUs (Intel Xeon).", "r²SCAN+rVV10 single point with band energies, 2 runs (18 atoms, 32 k-points): 5 s (bands at 30 k-points) and 6 s (bands at 35 k-points) on 16 vCPUs (AMD EPYC).", "Together these used 8.1 vCPU-minutes."]}}